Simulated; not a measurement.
{"material": "amorphous Ge₄₇Se₃₇S₁₆", "family": "selector and phase-change alloys", "design": {"base": "Ge", "second": "Se", "second_percent": 37, "third": "S", "third_percent": 16, "fourth": null, "fourth_percent": 0}, "nominal_atomic_percent": {"Ge": 47.0, "S": 16.0, "Se": 37.0}, "method": "One cell of this glass, which learned potentials quenched from the melt and DFT then relaxed. One cell's values scatter about the glass's. The melts were cooled under a load, which was chosen to bring six trial glasses near their measured densities. So fast a quench leaves more disorder than a real glass has, and the composition may really crystallise or unmix. VASP then calculated the cells in r²SCAN+rVV10 at one k-point, without spin. A cell counts as relaxed if no force is over 0.15 eV/Å. A learned potential proposes how the ions follow a strain or a field, and directions in which it slides are pinned. That can leave one cell's modulus a fifth too high. The moduli are Voigt's averages, an upper bound. Neighbours are counted within 0.4 Å of the sum of their covalent radii but not across four-membered rings, and their means are over the atoms. The mean bond length averages each kind of bond's median. The formation energy is from the elements' crystals and molecules, whose runs had their own cutoff and k-meshes, with no correction. The electrons' responses are plain r²SCAN's. The spectrum is of independent electrons on a finer mesh, with the empty bands raised by HSE06's shift. Tauc's line is fitted where α is 100,000 to 400,000 per cm. The index is at 1550 nm, from that spectrum alone. The index leaves out the defects' absorption, below the Tauc gap or under 0.25 eV in r²SCAN. A nearly gapless cell's index can be a fifth from the others'.", "check_against_measurements": {"summary": "Against measurements on chalcogenide films and glasses, this method's mean error, and its root-mean-square error in a change, were: density 3% low and 4% (32 cases, and 1 with no value); Young's modulus 14% low and 20% (32 cases); index 7% high and 11% (18 cases); dielectric constant κ 4% high and 24% (8 cases, and 2 with no value); Tauc gap 22% low and 29% (27 cases). Over amorphous materials of all sorts, they were 1% high and 2% for 50 bond lengths, and 1% high and 13% for 53 coordination numbers. Between like materials the Tauc gap did no better than predicting no change. There were too few cases to judge dielectric constant κ. No formation energy or thermal conductivity was compared.", "properties": {"density": {"bar": "met", "least_change_taken_as_resolved": "10%"}, "Young's modulus": {"bar": "missed, with an error in a change of 20%, against a bar of 13% and 44% for predicting no change", "least_change_taken_as_resolved": "22%"}, "refractive index": {"bar": "missed, with an error in a change of 11%, against a bar of 3.5% and 22% for predicting no change", "least_change_taken_as_resolved": "13%"}, "mean bond length": {"bar": "missed, with an error in a change of 2.7% among films, against a bar of 2% and 22% for predicting no change", "least_change_taken_as_resolved": "4%"}, "mean coordination number": {"bar": "missed, with an error in a change of 13% (15% among films), against a bar of 10% and 69% for predicting no change", "least_change_taken_as_resolved": "17%"}}, "failed": {"Tauc gap, between like materials": "an error in a change of 29%, against a bar of 9% and 24% for predicting no change"}}, "atoms_in_the_cell": {"Ge": 47, "S": 16, "Se": 37}, "density_g_per_cm3": 4.41, "youngs_modulus_gpa": 27.964, "mean_coordination": 2.92, "mean_bond_length_angstrom": 2.422, "formation_energy_ev_per_atom": -0.141, "bulk_modulus_gpa": 22.172, "shear_modulus_gpa": 10.84, "failures": [], "structure_from_the_learned_potential": {"cubic_cell_side_angstrom": 13.734, "positions_angstrom": {"Ge": [[2.738, 3.195, 6.724], [3.211, 5.784, 4.003], [0.262, 7.194, 10.003], [6.215, 2.091, 5.16], [6.256, 10.389, 3.393], [8.053, 3.078, 9.96], [11.08, 5.011, 9.583], [8.987, 7.616, 2.278], [10.725, 7.368, 10.497], [4.913, 12.022, 11.014], [7.664, 9.522, 12.279], [10.718, 8.756, 6.325], [4.786, 11.297, 6.674], [3.566, 3.393, 10.897], [7.828, 8.608, 4.23], [13.302, 13.271, 1.504], [2.17, 7.635, 1.218], [8.038, 4.126, 2.865], [3.567, 6.654, 7.712], [8.519, 8.44, 10.251], [12.025, 11.192, 8.923], [11.097, 6.479, 3.172], [10.656, 2.106, 3.077], [0.826, 2.096, 3.698], [11.592, 0.741, 9.886], [6.599, 3.435, 13.394], [3.031, 9.06, 4.23], [9.586, 13.616, 7.097], [3.023, 4.266, 0.857], [8.812, 9.625, 0.768], [0.273, 3.792, 9.18], [6.682, 8.827, 7.595], [12.744, 4.821, 2.045], [5.535, 2.34, 9.672], [10.813, 3.204, 5.384], [4.678, 7.647, 10.914], [1.98, 12.531, 3.7], [10.71, 12.161, 5.3], [2.124, 9.791, 9.851], [0.597, 11.101, 12.52], [4.272, 0.768, 13.261], [4.449, 0.304, 3.912], [4.934, 13.715, 9.128], [8.634, 12.411, 9.331], [12.015, 9.882, 12.635], [11.673, 13.557, 3.366], [10.316, 12.598, 13.186]], "S": [[1.495, 7.567, 3.558], [1.928, 4.897, 10.244], [10.425, 10.987, 11.427], [13.566, 4.067, 4.046], [8.658, 9.87, 8.537], [9.624, 4.999, 4.277], [6.691, 12.859, 8.058], [8.497, 2.016, 2.305], [6.098, 1.428, 12.057], [6.047, 12.142, 4.772], [12.724, 5.216, 8.014], [11.536, 0.951, 7.584], [6.208, 4.153, 4.115], [2.877, 2.438, 4.573], [4.382, 10.114, 9.794], [12.163, 8.677, 9.277]], "Se": [[8.568, 1.917, 6.018], [3.43, 13.312, 7.366], [7.229, 11.831, 11.653], [7.876, 5.792, 1.189], [6.758, 7.028, 9.458], [11.528, 3.098, 1.027], [11.382, 7.531, 12.761], [1.636, 8.528, 11.767], [11.024, 10.603, 1.046], [3.829, 12.156, 13.122], [2.392, 1.677, 12.057], [4.498, 7.585, 5.402], [12.261, 7.275, 5.016], [12.477, 10.857, 6.353], [9.203, 1.019, 10.596], [9.824, 10.048, 4.307], [4.953, 1.501, 1.661], [8.227, 4.475, 11.826], [5.682, 8.474, 12.98], [12.275, 3.132, 10.773], [9.261, 4.275, 8.271], [0.731, 11.243, 2.024], [1.591, 8.31, 8.032], [0.696, 11.71, 9.923], [4.131, 9.945, 2.333], [1.251, 1.916, 8.094], [1.194, 1.366, 1.515], [1.806, 5.356, 6.583], [13.617, 0.236, 4.879], [7.956, 7.26, 6.139], [0.704, 5.605, 0.47], [7.521, 11.437, 1.695], [2.213, 10.813, 5.557], [12.761, 13.337, 12.912], [5.088, 3.326, 7.228], [4.481, 4.879, 12.516], [4.248, 6.308, 1.709]]}}, "structure_relaxed_by_dft": {"cubic_cell_side_angstrom": 13.713, "positions_angstrom": {"Ge": [[2.644, 3.229, 6.601], [2.982, 5.931, 3.617], [0.346, 7.234, 10.025], [6.089, 2.102, 5.179], [6.293, 10.514, 3.523], [8.331, 2.792, 9.674], [11.196, 5.128, 9.402], [8.886, 7.534, 2.35], [10.806, 7.404, 10.441], [4.824, 12.092, 11.012], [7.69, 9.458, 12.32], [10.646, 8.661, 6.411], [5.224, 11.418, 6.871], [3.631, 3.436, 10.908], [7.62, 8.52, 4.274], [13.112, 13.222, 1.474], [2.581, 7.893, 0.899], [7.976, 4.082, 2.991], [3.573, 6.691, 7.542], [8.49, 8.341, 10.263], [11.951, 11.278, 9.067], [10.99, 6.354, 3.187], [10.541, 2.036, 3.161], [0.568, 2.038, 3.788], [11.894, 0.497, 9.597], [6.913, 3.304, 13.25], [2.878, 9.192, 4.134], [9.274, 13.617, 7.093], [3.417, 4.574, 0.778], [8.831, 9.555, 0.854], [0.36, 3.874, 9.162], [6.251, 8.378, 7.77], [12.754, 4.824, 1.909], [5.577, 2.42, 9.7], [10.927, 3.215, 5.4], [4.746, 7.286, 11.045], [1.888, 12.495, 3.677], [10.381, 12.073, 5.307], [2.192, 9.873, 9.792], [0.566, 11.173, 12.518], [4.285, 0.798, 13.352], [4.427, 0.225, 4.015], [4.746, 0.135, 9.183], [8.555, 12.117, 9.409], [12.039, 9.82, 12.768], [11.464, 13.419, 3.364], [10.224, 12.77, 12.827]], "S": [[1.422, 7.8, 3.152], [2.137, 4.973, 10.045], [10.476, 10.837, 11.424], [13.185, 3.946, 4.177], [8.156, 9.72, 8.519], [9.533, 4.938, 4.446], [6.607, 12.972, 8.206], [8.341, 1.916, 2.555], [6.1, 1.347, 12.03], [6.368, 12.3, 4.892], [12.88, 5.293, 7.888], [11.328, 0.903, 7.425], [6.049, 4.144, 4.089], [2.689, 2.334, 4.519], [4.426, 10.196, 9.807], [12.212, 8.772, 9.26]], "Se": [[8.293, 2.036, 6.236], [3.427, 13.141, 7.331], [7.166, 11.78, 11.675], [7.928, 5.64, 1.195], [6.839, 6.692, 9.689], [11.258, 3.056, 1.125], [11.511, 7.44, 12.701], [1.66, 8.603, 11.696], [11.085, 10.331, 1.202], [3.72, 12.193, 13.125], [2.414, 1.985, 12.388], [4.317, 7.609, 5.179], [12.186, 7.317, 4.984], [12.183, 10.867, 6.475], [9.742, 0.543, 10.759], [9.705, 9.89, 4.372], [5.091, 1.314, 1.779], [8.603, 4.098, 11.696], [5.704, 8.431, 13.008], [12.306, 3.358, 10.703], [9.345, 4.53, 8.152], [0.642, 11.231, 1.911], [1.633, 8.354, 8.01], [0.714, 11.763, 9.86], [4.155, 10.347, 2.457], [1.24, 1.954, 8.07], [0.948, 1.389, 1.565], [1.801, 5.409, 6.35], [13.444, 0.087, 4.883], [7.68, 7.123, 6.157], [1.502, 5.856, 13.685], [7.607, 11.432, 1.767], [1.924, 10.791, 5.516], [12.746, 13.359, 12.82], [4.948, 3.333, 7.163], [4.913, 4.923, 12.361], [4.583, 6.632, 1.802]]}}, "run_times": ["melt and quench on a learned NEP in LAMMPS, and an anneal on PET-MAD-S 1.6, 6 runs (100 atoms): 873 to 1,167 s each on 4 vCPUs (AMD EPYC, Intel Xeon).", "r²SCAN+rVV10 relaxation in VASP, 6 runs (100 atoms): 553 to 2,578 s each on 16 vCPUs (AMD EPYC, Intel Xeon).", "r²SCAN response to a field in VASP, 4 runs (100 atoms): 1,400 to 2,230 s each on 16 vCPUs (AMD EPYC, Intel Xeon).", "r²SCAN+rVV10 force constants in VASP, 4 runs (100 atoms): 468 to 639 s each on 16 vCPUs (AMD EPYC).", "r²SCAN+rVV10 elastic constants in VASP, 6 runs (100 atoms): 829 to 1,321 s each on 16 vCPUs (AMD EPYC).", "HSE06 levels in VASP, 4 runs (100 atoms): 133 to 215 s each on 16 vCPUs (AMD EPYC).", "r²SCAN optical spectrum in VASP, 4 runs (100 atoms): 407 to 613 s each on 16 vCPUs (AMD EPYC)."]}